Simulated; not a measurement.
{"formula": "C25H32N2O7", "space_group": "P1", "property": "band gap", "method": {"name": "HSE06, without phonons or spin–orbit coupling, but for the values that name the coupling", "program": "dft", "known_error": "In our tests on crystals of molecules or rare-gas atoms, HSE06's gap was 2 to 4.6 eV narrower than our G₀W₀'s and 3.8 narrower than one measured band gap, though 0.3 above one edge of absorption."}, "notes": ["Coordinates of k are in the reciprocal axes of the conventional cell."], "structure": {"cell": {"a": 5.951, "b": 9.437, "c": 10.914, "alpha": 88.23, "beta": 74.24, "gamma": 77.4}, "sites": [["C", "1a", 0, 0, 0], ["C", "1a", 0.0095, 0.0626, 0.8684], ["C", "1a", 0.0316, 0.1254, 0.1894], ["C", "1a", 0.0454, 0.2751, 0.3649], ["C", "1a", 0.104, 0.6239, 0.9582], ["C", "1a", 0.2088, 0.4708, 0.9966], ["C", "1a", 0.233, 0.4178, 0.6711], ["C", "1a", 0.2613, 0.7946, 0.5684], ["C", "1a", 0.3002, 0.4757, 0.7803], ["C", "1a", 0.3166, 0.2508, 0.3282], ["C", "1a", 0.3044, 0.7428, 0.4446], ["C", "1a", 0.4313, 0.8542, 0.6023], ["C", "1a", 0.5164, 0.7505, 0.3529], ["C", "1a", 0.5586, 0.4922, 0.7436], ["C", "1a", 0.5555, 0.6925, 0.2206], ["C", "1a", 0.6017, 0.0743, 0.9756], ["C", "1a", 0.6411, 0.8638, 0.5109], ["C", "1a", 0.6838, 0.813, 0.3864], ["C", "1a", 0.7363, 0.8224, 0.9778], ["C", "1a", 0.7521, 0.9574, 0.04], ["C", "1a", 0.7736, 0.174, 0.9156], ["C", "1a", 0.8131, 0.2445, 0.0295], ["C", "1a", 0.8342, 0.6733, 0.0175], ["C", "1a", 0.9277, 0.4337, 0.3991], ["C", "1a", 0.952, 0.176, 0.4697], ["H", "1a", 0.0415, 0.0629, 0.4464], ["H", "1a", 0.0432, 0.4169, 0.6997], ["H", "1a", 0.0831, 0.4305, 0.0744], ["H", "1a", 0.1639, 0.1109, 0.832], ["H", "1a", 0.1525, 0.9198, 0.012], ["H", "1a", 0.0987, 0.7843, 0.6396], ["H", "1a", 0.1969, 0.7027, 0.9828], ["H", "1a", 0.1727, 0.6949, 0.4187], ["H", "1a", 0.2707, 0.4863, 0.589], ["H", "1a", 0.3376, 0.3074, 0.6452], ["H", "1a", 0.3757, 0.4673, 0.0216], ["H", "1a", 0.3713, 0.2829, 0.4091], ["H", "1a", 0.3803, 0.3176, 0.2483], ["H", "1a", 0.4009, 0.1366, 0.3047], ["H", "1a", 0.4046, 0.8893, 0.6997], ["H", "1a", 0.4315, 0.1335, 0.0363], ["H", "1a", 0.4402, 0.7684, 0.1729], ["H", "1a", 0.5048, 0.5871, 0.2232], ["H", "1a", 0.5794, 0.5784, 0.6753], ["H", "1a", 0.6116, 0.5207, 0.8262], ["H", "1a", 0.6768, 0.391, 0.6992], ["H", "1a", 0.6868, 0.955, 0.1434], ["H", "1a", 0.7086, 0.2521, 0.8515], ["H", "1a", 0.7469, 0.5942, 0.9886], ["H", "1a", 0.7744, 0.9094, 0.537], ["H", "1a", 0.7332, 0.4504, 0.4217], ["H", "1a", 0.7593, 0.1875, 0.4868], ["H", "1a", 0.8489, 0.8198, 0.3159], ["H", "1a", 0.9864, 0.2074, 0.5574], ["H", "1a", 0.9738, 0.4677, 0.482], ["H", "1a", 1.0019, 0.9837, 0.7996], ["H", "1a", 0.9857, 0.5023, 0.3196], ["O", "1a", 0.1402, 0.012, 0.2207], ["O", "1a", 0.1439, 0.613, 0.8243], ["O", "1a", 0.251, 0.3829, 0.885], ["O", "1a", 0.5514, 0.9953, 0.8777], ["O", "1a", 0.7239, 0.3657, 0.0747], ["O", "1a", 0.7998, 0.6761, 0.1511], ["O", "1a", 0.9669, 0.2531, 0.2498], ["N", "1a", 0.6257, 0.8448, 0.8914], ["N", "1a", 0.9646, 0.1336, 0.0759]], "relaxed_in": "r²SCAN+rVV10", "starting_structure": "a measured one from the Crystallography Open Database"}, "values": {"band_gap_eV": 5.14, "gap_type": "direct", "valence_top_at": "zone-boundary point k = (0, 0.5, −0.5)", "conduction_bottom_at": "zone-boundary point k = (0, 0.5, −0.5)", "least_direct_gap_eV": 5.14, "band_gap_with_spin_orbit_eV": 5.14}, "ground_state": {"method": "r²SCAN+rVV10", "program": "dft", "energy_above_hull_meV_per_atom": 208, "band_gap_eV": 4.18, "magnetic_order": "none"}, "notes_on_the_results": {"notes": ["The valence bands are as high at the zone-boundary point k = (0, 0, 0.5), to within 0.01 eV.", "The conduction bands are as low at Γ, to within 0.01 eV.", "Spin–orbit coupling doesn't change the gap in r²SCAN on this structure, and so is taken not to change HSE06's.", "The remaining notes are on the crystal's structure and ground state.", "Its volume ends 6% smaller than in the measured structure from which it began. The calculation leaves out thermal and zero-point expansion."]}, "run_times": {"this_property": ["HSE06 single point with band energies (66 atoms, 12 k-points, bands at 4 k-points): 24 s on 32 vCPUs (AMD EPYC).", "r²SCAN single point, 2 runs (66 atoms): 14 s (20 k-points) and 39 s (72 k-points) on 16 vCPUs (AMD EPYC).", "r²SCAN single point with band energies, 2 runs (66 atoms, 20 k-points): 33 s (bands at 60 k-points) and 65 s (bands at 105 k-points) on 16 vCPUs (AMD EPYC).", "r²SCAN+SOC single point with band energies (66 atoms, 20 k-points, with a search for the band edges over many further k-points): 2.0 min on 16 vCPUs (AMD EPYC).", "Together these used 85 vCPU-minutes.", "Of these, the runs added for a study of the band edges with spin–orbit coupling (methods run: r²SCAN, r²SCAN+SOC) used 73 vCPU-minutes.", "A calculation may also rest on runs that weren't added for it."]}}